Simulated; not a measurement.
{"formula": "Rb2PbPuS4", "space_group": "P2/m", "property": "effective masses", "method": {"name": "r²SCAN+rVV10 without spin–orbit coupling or phonons, as the bare bands' conductivity masses, averaged over each edge's carriers at 300 K", "program": "The DFT code and BoltzTraP2 26.3.1", "known_error": "We have no test on magnets or on bands as narrow as its electrons', whose masses depend strongly on the functional, and whose real carriers often hop as small polarons."}, "notes": ["A carrier's mass is the harmonic mean over directions.", "The distance to the next band is the least at one k-point, among the states within 0.1 eV of the edge.", "The moments are held in their order, which a real crystal may have lost at 300 K. Another order, even of nearly the same energy, can halve or double a heavy mass.", "Values are capped at 50 mₑ. A heavier mass is only rough, and the interpolation's noise can make it far too light.", "In reality an actinide's 5f bands are much changed by spin–orbit coupling and by correlation, which are left out, so the figures for any edge that is made of them are only a rough guide.", "The remaining notes are on the crystal's structure and ground state.", "A partly filled 5f shell has several states in r²SCAN, and a calculation can end in one that is up to 0.1 eV per atom above the lowest, with another gap and another ranking of the magnetic orders.", "r²SCAN puts the filled 5f levels of plutonium too high and the empty ones too low, so the real gap may be much wider than r²SCAN's.", "r²SCAN+rVV10 can choose the wrong magnetic order, or give one to a crystal that really has none."], "caution": "Some of these results are doubtful; see the notes after them.", "structure": {"cell": {"a": 7.307, "b": 4.178, "c": 7.886, "beta": 107.47}, "sites": [["Rb", "1a", 0, 0, 0], ["Rb", "1e", 0.5, 0.5, 0], ["Pb", "1f", 0, 0.5, 0.5], ["Pu", "1g", 0.5, 0, 0.5], ["S", "2m", 0.2616, 0, 0.6991], ["S", "2n", 0.2889, 0.5, 0.3069]], "relaxed_in": "r²SCAN+rVV10", "starting_structure": "a calculated one from the Alexandria database"}, "values": {"electron_mass_mₑ": 8.8, "electron_masses_by_direction_mₑ": {"along b": 3.5, "along c": 19, "normal to the bc plane": "over 50"}, "electron_density_of_states_mass_mₑ": 6.5, "effective_density_of_conduction_states_at_300_K_per_cm3": 4.1e+20, "distance_to_the_next_conduction_band_of_its_spin_eV": 0.07, "hole_mass_mₑ": 0.99, "hole_masses_by_direction_mₑ": {"at 5° from a": 0.51, "along b": 1.2, "at 5° from the normal to the ab plane": 3.8}, "hole_density_of_states_mass_mₑ": 1.2, "effective_density_of_valence_states_at_300_K_per_cm3": 3.1e+19, "distance_to_the_next_valence_band_of_its_spin_eV": 0.32}, "ground_state": {"method": "r²SCAN+rVV10", "program": "dft", "energy_above_hull_meV_per_atom": 0, "magnetic_order": "antiferromagnetic"}, "notes_on_the_results": {"notes": ["Electrons: 3.46 mₑ along b, 19.4 along c and 2400 normal to the bc plane, with a harmonic mean of 8.79. Their density-of-states mass, with all bands and valleys, is 6.45 mₑ. At the edge's own wavevector, the next band of its spin lies 0.08 eV higher. Among the states within 0.1 eV of the edge, that vertical distance falls to about 0.07 eV.", "The gap of these bands, 0.44 eV, is well under HSE06's, 1.03, so their edges may be other states than the real ones, or have other shapes.", "The magnetic cell is twice as large as the crystal's primitive cell. That folds the bands, so the next band can be the same one, brought from another wavevector.", "The remaining notes are on the crystal's structure and ground state.", "The ground state's moments on plutonium are the spins alone, without the orbital moments that spin–orbit coupling brings. The real moments on plutonium, and their order, may be quite different, or they may vanish."]}, "run_times": {"this_property": ["r²SCAN+rVV10 single point with band energies, 5 runs (16 atoms, 100 k-points, spin-polarised): from 90 s (bands at 39 k-points) to 3.6 min (bands at 320 k-points) on 16 vCPUs (Intel Xeon), summing to 13 min.", "BoltzTraP2, band interpolation and Boltzmann transport (16 atoms, 12 bands, 509 irreducible k-points): 5 s on 4 vCPUs (AMD EPYC).", "Together these used 3.4 vCPU-hours."]}}